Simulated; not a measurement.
{"formula": "SrPtSnGe2", "space_group": "I4mm", "property": "Mössbauer parameters", "of": {"nucleus": "119Sn"}, "method": {"name": "r²SCAN", "program": "dft", "known_error": "In our tests its isomer shifts missed 27 measured ones by 0.12 mm/s on average, and its splittings were typically a quarter off, and too large for tin(II)."}, "notes": ["The parameters are for atoms at rest. Velocities are for the γ ray of 23.87 keV. The splitting has the sign of eQVzz, for the excited level's tabulated quadrupole moment Q of −132 mb (Stone, IAEA, INDC(NDS)-0833, 2021).", "The isomer shift is against CaSnO₃ or SnO₂, from the density at the nucleus by a straight line that is fitted to the measured shifts of 27 sites. How well it ranks similar crystals hasn't been tested.", "Spin–orbit coupling is left out, which can move the gradients at and beside Pt and Sn. In our tests it moved some heavy elements' by next to nothing, and Bi's in Bi₂Se₃ by over half."], "values": {"sites": {"Sn": {"isomer_shift_mm_per_s": 2.0, "quadrupole_splitting_mm_per_s": 0.77, "Vzz_1e21_V_per_m2": -9.31, "asymmetry": 0, "Vzz_axis": "along c (towards a neighbouring Pt)"}}}, "structure": {"cell": {"a": 4.655, "c": 10.412}, "sites": [["Sr", "2a", 0, 0, 0], ["Pt", "2a", 0, 0, 0.3472], ["Sn", "2a", 0, 0, 0.601], ["Ge", "4b", 0, 0.5, 0.2539]], "relaxed_in": "r²SCAN", "starting_structure": "a calculated one from the Open Quantum Materials Database"}, "ground_state": {"method": "r²SCAN", "program": "dft", "energy_above_hull_meV_per_atom": 32, "magnetic_order": "none"}, "notes_on_the_results": {"notes": ["By Löwdin's projections, Sn's valence shell holds 1.33 s and 2.64 p electrons, of which the p orbital along the axis of Vzz holds 0.95 electrons, and the two across it 0.84 each on average. These counts move charge from anions to cations, so they compare only between sites with like neighbours, and to about 0.03 electron. In our tests an imbalance of under 0.2 electron followed the gradient poorly. In a few test crystals an s electron was worth about +3.6 mm/s of shift, and a p electron −0.4."]}, "run_times": {"this_property": ["r²SCAN single point with electric field gradients (5 atoms, 3,888 k-points): 12 s on 16 vCPUs (AMD EPYC).", "r²SCAN single point with electric field gradients (5 atoms, 1,600 k-points): 25 s on 4 vCPUs (AMD EPYC).", "r²SCAN single point (5 atoms, 864 k-points): 23 s on 4 vCPUs (AMD EPYC).", "Together these used 6.4 vCPU-minutes."]}}